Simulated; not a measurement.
{"formula": "LaTa2Co9", "space_group": "R-3m", "property": "plasma frequency and Fermi velocity", "method": {"name": "r²SCAN", "program": "The DFT code and BoltzTraP2 26.3.1", "known_error": "In our tests on 28 metals, its plasma frequencies missed the measured ones by 13% in the median and were mostly too high, most of all in the magnets Fe and FeSn, at 1.7 and 2.6 times the measured."}, "notes": ["BoltzTraP2 interpolated the bands from 4743 irreducible k-points. The sums over the Fermi surface are at 300 K, without spin–orbit coupling. The plasma frequency is Drude's, unscreened. All electrons are taken to have one mean free path λ, which isn't calculated. Correlations that make electrons heavier are left out.", "These are the figures of the magnetic order that is given, and can change much with that order.", "The remaining notes are on the crystal's structure and ground state.", "r²SCAN puts the magnetic metals Cr, Fe and Co too low in energy beside many of their compounds, so one that has been made can seem unstable, most of all where that element is among its competing phases.", "r²SCAN can give a metal moments that are too large, or that the real one lacks, and can choose the wrong order."], "caution": "The crystal's structure or ground state is in some doubt; see the notes after the results.", "values": {"plasma_frequency_eV": 1.37, "rms_fermi_velocity_1e5_m_per_s": 1.06, "resistivity_times_mean_free_path_1e-16_ohm_m2": 32.1, "lowest_plasma_frequency_eV": 1.13, "highest_plasma_frequency_eV": 1.47, "resistivity_times_mean_free_path_along_best_axis_1e-16_ohm_m2": 27.9, "resistivity_times_mean_free_path_along_worst_axis_1e-16_ohm_m2": 46.0}, "structure": {"cell": {"a": 4.84, "c": 23.833}, "sites": [["La", "3a", 0, 0, 0], ["Ta", "6c", 0, 0, 0.1456], ["Co", "3b", 0, 0, 0.5], ["Co", "6c", 0, 0, 0.331], ["Co", "18h", 0.1654, 0.8346, 0.2463]], "relaxed_in": "r²SCAN", "starting_structure": "a guess, made by putting other elements into a known structure and scaling its cell"}, "ground_state": {"method": "r²SCAN", "program": "dft", "energy_above_hull_meV_per_atom": 105, "magnetic_order": "antiferromagnetic", "kind_of_order_is_decided_in_this_method": false}, "notes_on_the_results": {"notes": ["The plasma frequency is 1.47 eV in the ab plane and 1.13 along c, with a root mean square of 1.37. On their own k-mesh, these sums have 0.85 states per eV and atom at the Fermi level.", "The resistivity times λ is 27.9 × 10⁻¹⁶ Ω m² in the ab plane and 46.0 along c, with a harmonic mean of 32.1.", "The remaining notes are on the crystal's structure and ground state.", "The magnetic order is undecided, since the lowest states are too close to rank with confidence.", "In its magnetic order, a distortion shifts atoms by up to 0.04 Å, which is averaged out in the structure that is given."]}, "run_times": {"this_property": ["r²SCAN single point with band energies, 44 runs (24 atoms, 392 k-points, spin-polarised): from 2.0 min (bands at 160 k-points) to 10 min (bands at 226 k-points) on 16 vCPUs, summing to 3.9 h.", "BoltzTraP2, band interpolation and Boltzmann transport, 5 runs (24 atoms, 40 bands): from 6 s (30 irreducible k-points) to 26 s (1,456 irreducible k-points) on 4 vCPUs (AMD EPYC), summing to 56 s.", "BoltzTraP2, band interpolation and Boltzmann transport (24 atoms, 40 bands, 4,743 irreducible k-points): 1.7 min on 32 vCPUs (Intel Xeon).", "Together these used 64 vCPU-hours."]}}